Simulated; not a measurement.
{"material": "amorphous SiO₂/largely crystalline HfO₂ with an oxide layer of 75% Ba and 25% Pb", "family": "dipole layers between amorphous silica and largely crystalline hafnia", "design": {"dopant": "Pb", "codopant": "Ba", "share": 75}, "added_cations_1e14_per_cm2": {"Ba": 5.44, "Pb": 1.81}, "method": "Learned potentials made this structure. NEP89 quenched the two films, and PET-MAD relaxed them, and then, with every mass set to 25 u, melted the middle of the stack at 5000 K, held it at 3200 K for 4.5 ps, cooled it to 1400 K in 9 ps and then to 100 K, and relaxed it. r²SCAN at 500 eV (PAW, Γ point, dipole correction) then relaxed it for up to 12 steps, towards 0.12 eV/Å. Atoms tagged 0 stayed where the potentials put them, and those tagged 2 moved as one body. The undoped stacks' and crystalline oxides' values were calculated beforehand in the DFT code, with the same PAW files. A threshold shift is the vacuum step of a blank, which is the same stack with a layer of HfO₂, less this stack's.", "check_against_measurements": "This method missed its check: for six elements, differences between mean shifts were 0.32 V off, where 0.25 was allowed and predicting no change gives 0.44. That supports a large change's direction, and not its size. The other quantities are unchecked. No measured shift was compared for Ba. No measured shift was compared for Pb.", "limits": "There is no silicon channel, gate metal or fixed charge, and the layer was put at the interface by hand. The potentials have no explicit long-range electrostatics. PET-MAD's energies favour large dipoles more than r²SCAN's do, so it probably exaggerates differences between layers. The slab's free faces can set its gap. The melt's height is fixed by an assumed volume for each oxide, which the added thickness mostly repeats.", "note": "This is one small glass. Its step scatters from glass to glass by 0.6 to 1.2 V, depending on the layer, so only the mean of many is a prediction. A state's shares are as the DFT code divides it among the atoms, and another division would give other shares.", "zero_of_the_shifts": "The blank only adds HfO₂ to HfO₂, which should shift nothing, yet its vacuum step lies 0.26 ± 0.05 V from that of the stack with no layer, for an unknown cause. So the zero of these shifts is unsure by about that much, and those from the blank were mostly more negative than the measured ones.", "threshold_shift_of_all_cells_V": {"mean": -1.368, "standard_error": 0.085, "cells": 128, "mean_from_the_stack_with_no_layer": -1.103}, "r2SCAN": {"vacuum_step_hafnia_less_silica_eV": 0.161, "slab_gap_eV": 3.56, "highest_filled_state_shares": {"Si": 0.01, "O": 0.72, "Hf": 0.03, "Ba": 0.01, "Pb": 0.23}, "lowest_empty_state_shares": {"Si": 0.02, "O": 0.37, "Hf": 0.03, "Ba": 0.08, "Pb": 0.51}, "threshold_shift_V": -1.123, "largest_force_left_eV_per_angstrom": 0.07, "dopants": {"Ba": {"effective_coordination_number": 5.83, "oxygen_bond_angstrom": 2.712, "share_of_its_oxygens_on_Si": 0.52, "share_of_its_oxygens_on_Hf": 0.48}, "Pb": {"effective_coordination_number": 3.37, "oxygen_bond_angstrom": 2.336, "share_of_its_oxygens_on_Si": 0.38, "share_of_its_oxygens_on_Hf": 0.62}}, "Si_O_Si_bridges": 44, "oxygens_on_one_Si": 8, "O_O_bonds": 0}, "structure_from_the_learned_potentials": {"cell_angstrom": [10.5, 10.5, 30.0], "elements": "Si O Si O O Si Si O Si O O O O Si O Si O O O O Si O Si O O Si Si Si O O O O Si O O Si O O O Si O O O Si O Si O O O O O O O Si Si O O O O O O O Si Si Si O Si O O Si O O Hf Hf Hf Hf Hf O O O Hf Hf O Hf Hf O O O O O O Hf O O O O O O Hf Hf O Hf O O O O O O Hf O O O Hf O Hf O Hf Hf O O O O O Hf O Hf O O O O O Hf Hf O Hf Hf O O O O O O O O Ba O Ba O O Ba Ba O Pb O O Ba O Pb O Ba", "tags": "1111001010010000000001011110000101010010101000101011001100011111111100112221222221112211211212121111121211121212221211212212121212211221211121221111111111111111", "positions_angstrom": [[7.942, 5.211, 8.87], [3.217, 1.897, 12.309], [0.471, 10.235, 13.898], [0.234, 9.32, 15.242], [0.617, 8.298, 5.905], [5.634, 7.336, 8.586], [8.421, 4.954, 11.749], [6.863, 6.361, 9.035], [8.989, 9.933, 11.439], [8.092, 10.269, 7.981], [0.619, 5.64, 6.041], [4.825, 7.841, 9.899], [3.835, 1.949, 5.415], [0.667, 4.243, 6.871], [4.625, 6.351, 7.76], [8.202, 0.136, 6.387], [4.425, 3.103, 7.656], [7.179, 9.641, 5.575], [0.771, 4.534, 8.469], [8.822, 2.155, 8.616], [4.677, 1.736, 8.495], [8.099, 4.388, 10.267], [8.435, 2.931, 7.249], [2.227, 8.686, 9.812], [7.288, 4.351, 12.749], [2.155, 7.824, 13.194], [3.149, 1.001, 11.024], [1.352, 7.004, 6.501], [7.817, 1.752, 6.264], [5.42, 7.312, 5.413], [9.778, 3.491, 6.549], [10.182, 9.412, 10.436], [3.579, 0.453, 6.058], [8.844, 7.664, 14.162], [2.006, 3.444, 6.438], [3.585, 8.573, 10.685], [9.753, 10.49, 5.906], [1.272, 7.04, 8.134], [3.237, 7.616, 11.954], [5.799, 8.831, 5.98], [3.996, 10.084, 11.093], [2.869, 7.014, 5.952], [1.696, 0.653, 10.284], [7.788, 0.97, 9.03], [6.238, 1.427, 8.819], [0.658, 9.84, 6.403], [9.294, 6.06, 8.578], [2.009, 0.063, 5.848], [2.79, 7.5, 14.606], [0.725, 9.852, 8.012], [8.138, 0.548, 10.569], [7.842, 8.915, 11.992], [3.978, 0.544, 7.636], [3.627, 3.347, 6.261], [0.77, 5.461, 12.07], [9.678, 0.008, 12.821], [5.976, 8.555, 7.573], [4.214, 4.76, 5.662], [7.401, 4.099, 7.772], [0.865, 6.798, 12.998], [6.49, 6.801, 13.362], [3.94, 1.956, 9.901], [7.908, 7.534, 12.9], [0.368, 5.999, 8.996], [6.345, 5.209, 13.894], [1.988, 4.515, 12.371], [1.06, 9.8, 9.617], [8.44, 6.544, 11.699], [4.566, 9.791, 5.497], [4.319, 6.324, 6.157], [6.911, 4.923, 15.356], [0.673, 6.064, 10.552], [6.835, 4.444, 23.055], [9.422, 2.691, 24.153], [4.172, 9.693, 24.146], [2.409, 4.487, 18.759], [9.424, 9.69, 24.151], [8.276, 0.944, 24.579], [5.426, 6.192, 22.57], [2.704, 6.193, 22.766], [1.588, 4.444, 23.057], [5.379, 6.347, 20.392], [4.099, 0.924, 20.671], [10.362, 2.771, 20.43], [9.422, 6.19, 24.153], [5.466, 4.446, 24.53], [9.247, 2.312, 18.63], [1.362, 4.435, 20.909], [0.216, 7.946, 24.519], [6.464, 6.557, 18.719], [6.512, 2.372, 18.796], [1.589, 7.944, 23.05], [6.616, 0.915, 20.929], [8.274, 4.444, 24.581], [2.655, 4.641, 16.842], [0.215, 4.439, 24.527], [2.564, 7.857, 17.251], [9.317, 4.53, 20.222], [2.566, 8.016, 19.241], [2.574, 0.98, 19.242], [1.313, 9.691, 19.086], [6.838, 7.939, 23.051], [3.773, 9.783, 18.815], [2.701, 2.696, 22.769], [1.1, 6.195, 18.835], [4.101, 8.012, 20.615], [1.154, 2.768, 18.857], [0.177, 2.686, 22.571], [5.336, 2.6, 20.378], [7.956, 6.19, 22.759], [6.633, 7.983, 20.906], [5.423, 2.702, 22.57], [6.839, 0.944, 23.052], [2.701, 9.694, 22.758], [10.399, 9.678, 20.45], [5.465, 0.945, 24.518], [7.872, 0.907, 19.272], [5.188, 9.719, 20.384], [8.275, 7.936, 24.579], [9.32, 7.776, 20.391], [7.951, 2.695, 22.765], [3.025, 7.947, 24.576], [6.585, 9.73, 18.87], [4.172, 2.695, 24.156], [9.276, 0.979, 20.776], [1.586, 0.943, 23.052], [9.02, 1.048, 16.238], [3.025, 0.942, 24.577], [3.757, 5.947, 19.22], [0.174, 9.695, 22.566], [5.466, 7.944, 24.522], [0.065, 1.94, 17.064], [7.86, 8.081, 19.021], [3.025, 4.447, 24.587], [4.174, 6.194, 24.155], [0.016, 6.098, 20.509], [5.424, 9.689, 22.563], [1.31, 7.906, 20.94], [1.956, 1.066, 17.203], [6.11, 4.465, 20.822], [0.181, 6.189, 22.572], [1.319, 1.012, 20.874], [0.215, 0.939, 24.525], [7.948, 9.691, 22.769], [2.614, 3.066, 14.544], [0.836, 1.224, 14.365], [7.842, 4.466, 17.812], [9.893, 4.538, 12.323], [9.098, 9.807, 18.844], [4.152, 4.364, 11.282], [0.481, 6.552, 16.065], [3.701, 2.956, 19.248], [8.468, 9.188, 15.879], [4.822, 4.742, 13.714], [1.601, 9.375, 13.041], [8.938, 2.495, 14.179], [8.784, 7.375, 17.401], [2.757, 9.696, 16.074], [10.392, 3.578, 16.043], [4.474, 6.314, 16.326]]}, "structure_after_r2SCAN": {"cell_angstrom": [10.5, 10.5, 30.0], "elements": "Si O Si O O Si Si O Si O O O O Si O Si O O O O Si O Si O O Si Si Si O O O O Si O O Si O O O Si O O O Si O Si O O O O O O O Si Si O O O O O O O Si Si Si O Si O O Si O O Hf Hf Hf Hf Hf O O O Hf Hf O Hf Hf O O O O O O Hf O O O O O O Hf Hf O Hf O O O O O O Hf O O O Hf O Hf O Hf Hf O O O O O Hf O Hf O O O O O Hf Hf O Hf Hf O O O O O O O O Ba O Ba O O Ba Ba O Pb O O Ba O Pb O Ba", "tags": "1111001010010000000001011110000101010010101000101011001100011111111100112221222221112211211212121111121211121212221211212212121212211221211121221111111111111111", "positions_angstrom": [[7.955, 5.226, 8.849], [3.244, 1.952, 12.294], [0.492, 10.384, 13.762], [0.209, 9.502, 15.101], [0.617, 8.298, 5.905], [5.634, 7.336, 8.586], [8.4, 5.059, 11.713], [6.863, 6.361, 9.035], [8.98, 9.977, 11.404], [8.092, 10.269, 7.981], [0.619, 5.64, 6.041], [4.833, 7.878, 9.877], [3.835, 1.949, 5.415], [0.667, 4.243, 6.871], [4.625, 6.351, 7.76], [8.202, 0.136, 6.387], [4.425, 3.103, 7.656], [7.179, 9.641, 5.575], [0.771, 4.534, 8.469], [8.822, 2.155, 8.616], [4.677, 1.736, 8.495], [8.171, 4.421, 10.241], [8.435, 2.931, 7.249], [2.243, 8.729, 9.775], [7.22, 4.471, 12.666], [2.159, 7.964, 13.126], [3.141, 1.039, 11.023], [1.352, 7.004, 6.501], [7.817, 1.752, 6.264], [5.42, 7.312, 5.413], [9.778, 3.491, 6.549], [10.164, 9.442, 10.399], [3.579, 0.453, 6.058], [8.833, 7.699, 14.083], [2.006, 3.444, 6.438], [3.598, 8.624, 10.653], [9.753, 10.49, 5.906], [1.272, 7.04, 8.134], [3.244, 7.675, 11.914], [5.799, 8.831, 5.98], [4.009, 10.134, 11.057], [2.869, 7.014, 5.952], [1.69, 0.688, 10.279], [7.788, 0.97, 9.03], [6.238, 1.427, 8.819], [0.658, 9.84, 6.403], [9.291, 6.073, 8.497], [2.009, 0.063, 5.848], [2.8, 7.741, 14.543], [0.725, 9.852, 8.012], [8.124, 0.594, 10.56], [7.81, 8.995, 11.951], [3.978, 0.544, 7.636], [3.627, 3.347, 6.261], [0.755, 5.558, 12.066], [9.662, 0.105, 12.743], [5.976, 8.555, 7.573], [4.214, 4.76, 5.662], [7.401, 4.099, 7.772], [0.886, 6.914, 12.955], [6.438, 6.919, 13.282], [3.924, 1.977, 9.88], [7.876, 7.609, 12.838], [0.35, 6.007, 8.98], [6.298, 5.338, 13.83], [1.957, 4.592, 12.337], [1.06, 9.83, 9.618], [8.373, 6.641, 11.6], [4.566, 9.791, 5.497], [4.319, 6.324, 6.157], [6.904, 5.088, 15.272], [0.614, 6.117, 10.532], [6.661, 4.892, 22.871], [9.248, 3.139, 23.97], [3.998, 10.141, 23.962], [2.261, 4.908, 18.633], [9.25, 10.139, 23.967], [8.102, 1.392, 24.395], [5.252, 6.64, 22.386], [2.53, 6.641, 22.582], [1.414, 4.892, 22.873], [5.236, 6.781, 20.216], [3.96, 1.36, 20.499], [10.214, 3.191, 20.261], [9.248, 6.638, 23.969], [5.292, 4.895, 24.346], [9.118, 2.738, 18.441], [1.212, 4.868, 20.72], [0.042, 8.394, 24.336], [6.303, 6.998, 18.526], [6.373, 2.81, 18.602], [1.415, 8.392, 22.866], [6.468, 1.35, 20.731], [8.1, 4.892, 24.397], [2.527, 5.028, 16.719], [0.041, 4.887, 24.343], [2.499, 8.24, 17.113], [9.183, 4.961, 20.034], [2.42, 8.445, 19.086], [2.456, 1.428, 19.098], [1.174, 10.139, 18.908], [6.664, 8.387, 22.867], [3.638, 10.223, 18.625], [2.527, 3.144, 22.586], [0.96, 6.622, 18.662], [3.953, 8.452, 20.43], [1.032, 3.157, 18.691], [0.003, 3.134, 22.387], [5.21, 3.04, 20.198], [7.782, 6.638, 22.576], [6.482, 8.437, 20.707], [5.249, 3.15, 22.386], [6.665, 1.392, 22.868], [2.527, 10.143, 22.574], [10.25, 10.114, 20.271], [5.291, 1.393, 24.334], [7.731, 1.34, 19.076], [5.051, 10.156, 20.196], [8.101, 8.385, 24.395], [9.161, 8.192, 20.205], [7.777, 3.144, 22.581], [2.851, 8.396, 24.393], [6.435, 10.168, 18.657], [3.998, 3.143, 23.972], [9.119, 1.42, 20.595], [1.412, 1.392, 22.868], [8.996, 1.288, 16.122], [2.851, 1.39, 24.393], [3.617, 6.349, 19.079], [-0.0, 10.143, 22.382], [5.292, 8.392, 24.338], [-0.016, 2.256, 16.952], [7.703, 8.525, 18.846], [2.851, 4.895, 24.403], [4.0, 6.642, 23.972], [-0.136, 6.537, 20.335], [5.25, 10.138, 22.379], [1.145, 8.346, 20.754], [1.924, 1.477, 17.013], [5.985, 4.905, 20.633], [0.007, 6.637, 22.389], [1.164, 1.453, 20.699], [0.041, 1.387, 24.341], [7.774, 10.139, 22.585], [2.578, 3.239, 14.595], [0.864, 1.378, 14.162], [7.754, 4.896, 17.698], [9.854, 4.691, 12.352], [8.951, 10.231, 18.686], [4.139, 4.352, 11.302], [0.443, 6.838, 15.922], [3.57, 3.387, 19.089], [8.428, 9.434, 15.654], [4.782, 4.852, 13.684], [1.589, 9.497, 12.887], [8.926, 2.605, 14.022], [8.651, 7.795, 17.238], [2.776, 10.073, 16.001], [10.388, 3.779, 15.793], [4.427, 6.637, 16.249]]}, "run_times": ["melt and quench of 2 cells with the learned potential PET-MAD, 64 runs (160 atoms): 2,989 to 5,808 s each on 4 vCPUs (AMD EPYC, Intel Xeon).", "r²SCAN relaxation, 128 runs (160 atoms): 133 to 1,210 s each on 16 vCPUs (AMD EPYC, Intel Xeon).", "HSE06 single point, 4 runs (160 atoms): 426 to 1,100 s each on 16 vCPUs (AMD EPYC, Intel Xeon)."]}